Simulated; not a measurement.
{"subject": "Diffusion of Ni along the coincidence interface of Ru(0001) with Si-terminated 3C-SiC(111)", "series": ["Solutes and the host's own atoms diffusing along the coincidence interface of Ru(0001) with Si-terminated 3C-SiC(111), in which the moving element changes", "Diffusion of Ni along interfaces of Ru (hcp), in which the liner or cap changes"], "method": "Plane-wave PAW r²SCAN, at a cutoff of 480 eV, with no spin–orbit coupling, zero-point energy, tunnelling or entropy. The periodic cell has 156 sites and one defect, 9.4 Å from its images. Its size is fixed, as are the atoms at its second interface, 14.8 Å away through the Ru and 10.3 Å on the other side. The perfect crystal's cell has 96 sites, and meshes that are about as dense. A learned potential proposed the defect's forms and the hops between them, some of several atoms at once, from 4.5 Å into the Ru, where heights are negative, to 1.0 Å beyond the interface. The guest wasn't tried on the sites of the SiC or inside that, where it may lie lower. An optimiser of ours then relaxed on r²SCAN's forces the forms that might be lowest, and the forms and saddles of the lowest routes, aiming at 0.03 eV/Å, on 6 k-points and with a Gaussian smearing of 0.25 eV. It passed by those of the host's hops that the potential, corrected by the case's DFT results, put about 0.3 eV or more under their route's top. Hops in which atoms pass from site to site in a ring round the cell were left out. Each relaxed hop was traced from end to end, in steps that move no atom by more than about 1 Å, so a short one may have no points but its ends and its top. No frequencies were calculated. Each energy is a single point on 31 k-points, with a search for lower electronic states, extrapolated from a smearing of 0.15 eV. There the program solves a few k-points and interpolates to the rest, and the search's trials take a coarser mesh. The other methods are such single points on r²SCAN's deciding structures, on 31 k-points, scaled to their own volume of Ru: PBEsol (390 eV, lengths × 0.9954) and RPBE (390 eV, lengths × 1.0116). Lengths, charges and moments are r²SCAN's. A route is a chain of hops that carries Ni on without end, at least partly along the named direction, and its migration barrier is its highest point over that defect's lowest form. A guest and its vacancy or extra atom travel together, within about half the cell's width, so routes on which they part are left out. Each activation energy counts from the lowest state in its own cell, so where the interface binds the mover it can have a higher one than the crystal and still carry more. An activation energy adds the cost of forming that defect from the lowest state of Ni in the same cell, with the host's atoms taken from or given to the perfect crystal.", "known_errors": "In random cases without a gap, a second search, twice as hard and on another potential, changed the easiest direction's value by 0.03 eV on average (2% of the mean value), and by over 0.1 eV in 4 of 32, and the other direction's by 0.02 eV on average (1% of the mean value), and by over 0.1 eV in 3 of 32. In tests, mostly of metals' grain boundaries, a new search in a cell of about twice the area changed the easiest direction's value by 0.15 eV on average (8% of the mean value), and by over 0.1 eV in 7 of 12, and the other direction's by 0.13 eV on average (6% of the mean value), and by over 0.1 eV in 3 of 11. One ordered boundary or interface at 0 K isn't a real one, which is more disordered and has many routes.", "lab_check": "This sort missed its lab check, of activation energies along wires' interfaces. Differences between liners or caps were off by 0.39 eV, or 128% of their measured size. Real liners and caps are often amorphous, and ours are crystals.", "clean_interface": {"method": "r²SCAN", "surface_cells_of_wire_and_partner": [4, 3], "angle_between_their_shortest_lattice_vectors_deg": 30.0, "wire_strain_percent": 0, "partner_principal_strains_percent": [1.4, 1.4], "wire_thickness_A": 14.8, "partner_thickness_A": 10.3, "wire_atoms_in_a_full_layer": 12, "wire_atoms_added_at_the_interface": 0, "wires_outer_layers": [{"atoms": 12, "spacing_from_the_partners_first_layer_A": 2.27}], "pairs_across_the_interface": {"Ru-C": {"shortest_A": 2.71}, "Ru-Si": {"shortest_A": 2.44, "within_3.08_A": {"pairs_per_nm2": 23.7, "mean_A": 2.65}}}, "work_of_separation_J_m2": 4.11, "work_of_parting_one_layer_within_the_wire_J_m2": 5.15, "found_by": "learned potentials' searches over translations and the number of the wire's atoms, with the lowest forms relaxed in r²SCAN. The orientation and termination were chosen, and the interface was kept sharp."}, "in_the_perfect_crystal": [{"defect": "Ni on a site", "searched": {"PET-MAD": {"starts": 5, "forms": 1}, "r²SCAN": {"forms": 1}}, "forms": [{"form": "A", "Ni": {"neighbours_A": {"Ru": [2.63, 2.63, 2.63, 2.63, 2.63, 2.63, 2.69, 2.69, 2.69, 2.69, 2.7, 2.7]}, "next_atom_beyond_those_A": 3.78, "Voronoi_volume_A3": 13.3, "from_the_nearest_Ru_site_A": 0.0, "Bader_charge_e": 0.01, "moment_muB": -0.0}, "over_the_lowest_form_eV": {"r²SCAN": 0.0}}], "lowest_form_over_the_lowest_state_of_Ni_here_eV": {"r²SCAN": 0.0, "PBEsol": 0.0, "RPBE": 0.0}}, {"defect": "Ni in place of Ru, with one Ru vacancy", "searched": {"PET-MAD": {"starts": 40, "forms": 11, "paths": 31}, "r²SCAN": {"forms": 9, "paths": 3, "further_tops_looked_at": 2}}, "forms": [{"form": "A", "Ni": {"neighbours_A": {"Ru": [2.62, 2.62, 2.62, 2.63, 2.63, 2.66, 2.66, 2.68, 2.68, 2.69, 2.69]}, "next_atom_beyond_those_A": 3.76, "Voronoi_volume_A3": 14.2, "from_the_nearest_Ru_site_A": 0.01, "Bader_charge_e": 0.01, "moment_muB": 0.0}, "emptiest_Ru_site_before_it_was_emptied": {"neighbours_A": {"Ru": [2.64, 2.64, 2.64, 2.64, 2.64, 2.64, 2.7, 2.7, 2.7, 2.7, 2.7, 2.7]}, "next_atom_beyond_those_A": 3.78, "Voronoi_volume_A3": 13.5}, "nearest_atom_to_that_site_now_A": 2.59, "Ni_to_that_A": 2.65, "over_the_lowest_form_eV": {"r²SCAN": 0.0}}, {"form": "B", "Ni": {"neighbours_A": {"Ru": [2.62, 2.62, 2.62, 2.62, 2.63, 2.63, 2.68, 2.68, 2.69, 2.69, 2.72]}, "next_atom_beyond_those_A": 3.77, "Voronoi_volume_A3": 14.2, "from_the_nearest_Ru_site_A": 0.01, "Bader_charge_e": -0.0, "moment_muB": 0.0}, "emptiest_Ru_site_before_it_was_emptied": {"neighbours_A": {"Ru": [2.64, 2.64, 2.64, 2.64, 2.64, 2.64, 2.7, 2.7, 2.7, 2.7, 2.7, 2.7]}, "next_atom_beyond_those_A": 3.78, "Voronoi_volume_A3": 13.5}, "nearest_atom_to_that_site_now_A": 2.61, "Ni_to_that_A": 2.72, "over_the_lowest_form_eV": {"r²SCAN": 0.0}}, {"form": "C", "Ni": {"neighbours_A": {"Ru": [2.63, 2.63, 2.63, 2.63, 2.63, 2.63, 2.69, 2.69, 2.69, 2.69, 2.7, 2.7]}, "next_atom_beyond_those_A": 3.78, "Voronoi_volume_A3": 13.3, "from_the_nearest_Ru_site_A": 0.0, "Bader_charge_e": 0.02, "moment_muB": 0.0}, "emptiest_Ru_site_before_it_was_emptied": {"neighbours_A": {"Ru": [2.64, 2.64, 2.64, 2.64, 2.64, 2.64, 2.7, 2.7, 2.7, 2.7, 2.7, 2.7]}, "next_atom_beyond_those_A": 3.78, "Voronoi_volume_A3": 13.5}, "nearest_atom_to_that_site_now_A": 2.61, "Ni_to_that_A": 4.69, "over_the_lowest_form_eV": {"r²SCAN": 0.07}}], "lowest_form_over_the_lowest_state_of_Ni_here_eV": {"r²SCAN": 2.73, "PBEsol": 2.95, "RPBE": 2.56}, "main_hops": [{"hop": 1, "between_forms": ["B", "B"], "atoms_that_move_A": [["Ni", 2.73]], "Ni_at_the_top": {"neighbours_A": {"Ru": [2.33, 2.41, 2.41, 2.53, 2.8, 2.8, 2.8, 2.8]}, "next_atom_beyond_those_A": 3.47, "Voronoi_volume_A3": 16.4, "Bader_charge_e": 0.1, "moment_muB": -0.0}, "top_over_its_two_ends_eV": {"r²SCAN": [1.58, 1.58]}, "top_over_the_lowest_form_eV": {"r²SCAN": 1.58}}, {"hop": 2, "between_forms": ["B", "B"], "atoms_that_move_A": [["Ru", 2.66]], "Ru_at_the_top": {"neighbours_A": {"Ni": [2.38], "Ru": [2.45, 2.45, 2.56, 2.76, 2.76, 2.76, 2.77]}, "next_atom_beyond_those_A": 3.42, "Voronoi_volume_A3": 16.6, "Bader_charge_e": 0.07, "moment_muB": 0.35}, "top_over_its_two_ends_eV": {"r²SCAN": [2.06, 2.06]}, "top_over_the_lowest_form_eV": {"r²SCAN": 2.06}}, {"hop": 3, "between_forms": ["A", "B"], "atoms_that_move_A": [["Ru", 2.56]], "Ru_at_the_top": {"neighbours_A": {"Ru": [2.42, 2.46, 2.49], "Ni": [2.44]}, "next_atom_beyond_those_A": 2.86, "Voronoi_volume_A3": 17.2, "Bader_charge_e": 0.09, "moment_muB": 0.92}, "top_over_its_two_ends_eV": {"r²SCAN": [2.08, 2.08]}, "top_over_the_lowest_form_eV": {"r²SCAN": 2.08}}], "lowest_route_in_any_direction": {"hops_in_a_repeat": 5, "repeat_A": 2.7, "highest_hop": 3, "migration_barrier_eV": {"r²SCAN": 2.08, "PBEsol": 2.16, "RPBE": 1.96}}}, {"defect": "Ni as an interstitial, or on a site beside an interstitial Ru atom", "not_calculated": "The learned potential put this defect's forms, and any routes that it found, over 1 eV above another's."}], "at_the_interface": [{"defect": "Ni on a site", "searched": {"PET-OMAD": {"starts": 20, "forms": 4}, "r²SCAN": {"forms": 2}}, "forms": [{"form": "A", "Ni": {"height_A": -1.14, "neighbours_A": {"Si": [2.37], "Ru": [2.57, 2.6, 2.61, 2.64, 2.69, 2.69, 2.71, 2.72, 2.75]}, "next_atom_beyond_those_A": 3.33, "Voronoi_volume_A3": 14.0, "from_the_nearest_Ru_site_A": 0.03, "Bader_charge_e": -0.13, "moment_muB": 0.0}, "over_the_lowest_form_eV": {"r²SCAN": 0.0}}], "lowest_form_over_the_lowest_state_of_Ni_here_eV": {"r²SCAN": 0.0, "PBEsol": 0.0, "RPBE": 0.0}}, {"defect": "Ni in place of Ru, with one Ru vacancy", "searched": {"PET-OMAD": {"starts": 88, "forms": 58, "paths": 143}, "r²SCAN": {"forms": 7, "paths": 7, "further_tops_looked_at": 6}}, "forms": [{"form": "A", "Ni": {"height_A": -1.15, "neighbours_A": {"Si": [2.35], "Ru": [2.57, 2.59, 2.61, 2.66, 2.66, 2.7, 2.71, 2.72, 2.73]}, "next_atom_beyond_those_A": 3.32, "Voronoi_volume_A3": 13.9, "from_the_nearest_Ru_site_A": 0.04, "Bader_charge_e": -0.14, "moment_muB": 0.0}, "emptiest_Ru_site_before_it_was_emptied": {"height_A": -1.17, "neighbours_A": {"Si": [2.44], "Ru": [2.56, 2.59, 2.61, 2.67, 2.69, 2.69, 2.72, 2.72, 2.75]}, "next_atom_beyond_those_A": 3.34, "Voronoi_volume_A3": 14.2}, "nearest_atom_to_that_site_now_A": 2.42, "Ni_to_that_A": 4.58, "over_the_lowest_form_eV": {"r²SCAN": 0.0}}, {"form": "B", "Ni": {"height_A": -1.14, "neighbours_A": {"Si": [2.35], "Ru": [2.57, 2.6, 2.61, 2.65, 2.69, 2.7, 2.7, 2.72, 2.74]}, "next_atom_beyond_those_A": 3.32, "Voronoi_volume_A3": 13.9, "from_the_nearest_Ru_site_A": 0.04, "Bader_charge_e": -0.14, "moment_muB": 0.0}, "emptiest_Ru_site_before_it_was_emptied": {"height_A": -1.17, "neighbours_A": {"Si": [2.44], "Ru": [2.56, 2.59, 2.61, 2.67, 2.69, 2.69, 2.72, 2.72, 2.75]}, "next_atom_beyond_those_A": 3.34, "Voronoi_volume_A3": 14.2}, "nearest_atom_to_that_site_now_A": 2.42, "Ni_to_that_A": 4.58, "over_the_lowest_form_eV": {"r²SCAN": 0.01}}, {"form": "C", "Ni": {"height_A": -1.16, "neighbours_A": {"Si": [2.35], "Ru": [2.55, 2.57, 2.57, 2.64, 2.67, 2.7, 2.73, 2.77]}, "next_atom_beyond_those_A": 3.32, "Voronoi_volume_A3": 15.0, "from_the_nearest_Ru_site_A": 0.06, "Bader_charge_e": -0.13, "moment_muB": 0.0}, "emptiest_Ru_site_before_it_was_emptied": {"height_A": -1.17, "neighbours_A": {"Si": [2.44], "Ru": [2.56, 2.59, 2.61, 2.67, 2.69, 2.69, 2.72, 2.72, 2.75]}, "next_atom_beyond_those_A": 3.34, "Voronoi_volume_A3": 14.2}, "nearest_atom_to_that_site_now_A": 2.42, "Ni_to_that_A": 2.75, "over_the_lowest_form_eV": {"r²SCAN": 0.11}}, {"form": "D", "Ni": {"height_A": -1.16, "neighbours_A": {"Si": [2.35], "Ru": [2.53, 2.55, 2.6, 2.67, 2.68, 2.71, 2.71, 2.73]}, "next_atom_beyond_those_A": 3.3, "Voronoi_volume_A3": 15.0, "from_the_nearest_Ru_site_A": 0.07, "Bader_charge_e": -0.13, "moment_muB": -0.0}, "emptiest_Ru_site_before_it_was_emptied": {"height_A": -1.17, "neighbours_A": {"Si": [2.44], "Ru": [2.56, 2.59, 2.61, 2.67, 2.69, 2.69, 2.72, 2.72, 2.75]}, "next_atom_beyond_those_A": 3.34, "Voronoi_volume_A3": 14.2}, "nearest_atom_to_that_site_now_A": 2.42, "Ni_to_that_A": 2.75, "over_the_lowest_form_eV": {"r²SCAN": 0.12}}, {"form": "E", "Ni": {"height_A": -1.15, "neighbours_A": {"Si": [2.33], "Ru": [2.54, 2.55, 2.6, 2.64, 2.68, 2.71, 2.71, 2.72]}, "next_atom_beyond_those_A": 3.27, "Voronoi_volume_A3": 14.7, "from_the_nearest_Ru_site_A": 0.04, "Bader_charge_e": -0.15, "moment_muB": 0.0}, "emptiest_Ru_site_before_it_was_emptied": {"height_A": -1.17, "neighbours_A": {"Si": [2.44], "Ru": [2.56, 2.59, 2.61, 2.67, 2.69, 2.69, 2.72, 2.72, 2.75]}, "next_atom_beyond_those_A": 3.34, "Voronoi_volume_A3": 14.2}, "nearest_atom_to_that_site_now_A": 2.42, "Ni_to_that_A": 2.72, "over_the_lowest_form_eV": {"r²SCAN": 0.17}}, {"form": "F", "Ni": {"height_A": -1.13, "neighbours_A": {"Si": [2.37], "Ru": [2.58, 2.61, 2.63, 2.65, 2.66, 2.69, 2.69, 2.69, 2.81]}, "next_atom_beyond_those_A": 3.28, "Voronoi_volume_A3": 13.9, "from_the_nearest_Ru_site_A": 0.06, "Bader_charge_e": -0.09, "moment_muB": 0.0}, "emptiest_Ru_site_before_it_was_emptied": {"height_A": -1.17, "neighbours_A": {"Si": [2.44], "Ru": [2.56, 2.59, 2.61, 2.67, 2.69, 2.69, 2.72, 2.72, 2.75]}, "next_atom_beyond_those_A": 3.34, "Voronoi_volume_A3": 14.2}, "nearest_atom_to_that_site_now_A": 2.42, "Ni_to_that_A": 5.37, "over_the_lowest_form_eV": {"r²SCAN": 0.38}}], "lowest_form_over_the_lowest_state_of_Ni_here_eV": {"r²SCAN": 1.76, "PBEsol": 1.91, "RPBE": 1.69}, "main_hops": [{"hop": 1, "between_forms": ["D", "E"], "atoms_that_move_A": [["Ni", 2.78]], "Ni_at_the_top": {"height_A": -1.0, "neighbours_A": {"Si": [2.35], "Ru": [2.41, 2.45, 2.47]}, "next_atom_beyond_those_A": 2.86, "Voronoi_volume_A3": 17.0, "Bader_charge_e": -0.04, "moment_muB": 0.2}, "top_over_its_two_ends_eV": {"r²SCAN": [1.39, 1.33]}, "top_over_the_lowest_form_eV": {"r²SCAN": 1.5}}, {"hop": 2, "between_forms": ["one that isn't listed", "B"], "atoms_that_move_A": [["Ru", 2.66]], "Ru_at_the_top": {"height_A": -0.72, "neighbours_A": {"Si": [2.31, 2.7, 2.85], "Ru": [2.46, 2.58, 2.6], "C": [2.46]}, "next_atom_beyond_those_A": 3.06, "Voronoi_volume_A3": 16.8, "Bader_charge_e": -0.25, "moment_muB": 0.0}, "top_over_the_lowest_form_eV": {"r²SCAN": 1.69}}, {"hop": 3, "between_forms": ["F", "A"], "atoms_that_move_A": [["Ru", 2.67]], "Ru_at_the_top": {"height_A": -0.67, "neighbours_A": {"Si": [2.32, 2.58, 2.83], "C": [2.42], "Ru": [2.45, 2.61, 2.63]}, "next_atom_beyond_those_A": 3.14, "Voronoi_volume_A3": 16.9, "Bader_charge_e": -0.25, "moment_muB": 0.0}, "top_over_its_two_ends_eV": {"r²SCAN": [1.39, 1.77]}, "top_over_the_lowest_form_eV": {"r²SCAN": 1.77}}, {"hop": 4, "between_forms": ["F", "B"], "atoms_that_move_A": [["Ru", 2.74]], "Ru_at_the_top": {"height_A": -0.74, "neighbours_A": {"Si": [2.34, 2.6], "Ru": [2.48, 2.58, 2.59], "C": [2.52]}, "next_atom_beyond_those_A": 2.96, "Voronoi_volume_A3": 17.0, "Bader_charge_e": -0.25, "moment_muB": 0.0}, "top_over_its_two_ends_eV": {"r²SCAN": [1.42, 1.78]}, "top_over_the_lowest_form_eV": {"r²SCAN": 1.79}}], "lowest_route_along_[2-1-10]": {"hops_in_a_repeat": 12, "repeat_A": {"[2-1-10]": 2.7, "[01-10]": 4.68}, "highest_hop": 4, "migration_barrier_eV": {"r²SCAN": 1.79, "PBEsol": 1.81, "RPBE": 1.68}}, "lowest_route_along_[01-10]": {"hops_in_a_repeat": 12, "repeat_A": {"[2-1-10]": 2.7, "[01-10]": 4.68}, "highest_hop": 4, "migration_barrier_eV": {"r²SCAN": 1.79, "PBEsol": 1.81, "RPBE": 1.68}}}, {"defect": "Ni as an interstitial, or on a site beside an interstitial Ru atom", "searched": {"PET-OMAD": {"starts": 115, "forms": 48, "paths": 362}, "r²SCAN": {"forms": 4, "paths": 3, "further_tops_looked_at": 6}}, "forms": [{"form": "A", "Ni": {"height_A": 0.79, "neighbours_A": {"C": [1.99, 2.04, 2.36], "Si": [2.08, 2.16, 2.21], "Ru": [2.44]}, "next_atom_beyond_those_A": 2.54, "Voronoi_volume_A3": 9.8, "from_the_nearest_Ru_site_A": 2.3, "Bader_charge_e": -0.22, "moment_muB": 0.0}, "host_atoms_well_off_their_sites": 1, "over_the_lowest_form_eV": {"r²SCAN": 0.0}}, {"form": "B", "Ni": {"height_A": 0.17, "neighbours_A": {"C": [1.82], "Si": [2.19, 2.19, 2.19], "Ru": [2.28, 2.29, 2.29]}, "next_atom_beyond_those_A": 3.38, "Voronoi_volume_A3": 10.5, "from_the_nearest_Ru_site_A": 2.05, "Bader_charge_e": -0.49, "moment_muB": 0.0}, "over_the_lowest_form_eV": {"r²SCAN": 0.0}}, {"form": "C", "Ni": {"height_A": 0.82, "neighbours_A": {"C": [1.99, 2.03, 2.34], "Si": [2.08, 2.16, 2.21], "Ru": [2.45]}, "next_atom_beyond_those_A": 2.55, "Voronoi_volume_A3": 9.8, "from_the_nearest_Ru_site_A": 2.33, "Bader_charge_e": -0.21, "moment_muB": 0.0}, "host_atoms_well_off_their_sites": 1, "over_the_lowest_form_eV": {"r²SCAN": 0.05}}], "lowest_form_over_the_lowest_state_of_Ni_here_eV": {"r²SCAN": 2.29, "PBEsol": 2.24, "RPBE": 2.15}, "main_hops": [{"hop": 1, "between_forms": ["C", "B"], "atoms_that_move_A": [["Ni", 1.77], ["Si", 0.86]], "Ni_at_the_top": {"height_A": 0.52, "neighbours_A": {"C": [1.83], "Si": [2.06, 2.19], "Ru": [2.32, 2.34]}, "next_atom_beyond_those_A": 2.54, "Voronoi_volume_A3": 10.8, "Bader_charge_e": -0.3, "moment_muB": 0.0}, "top_over_its_two_ends_eV": {"r²SCAN": [0.84, 0.89]}, "top_over_the_lowest_form_eV": {"r²SCAN": 0.89}}], "lowest_route_along_[2-1-10]": {"hops_in_a_repeat": 7, "repeat_A": {"[2-1-10]": 2.71, "[01-10]": 4.68}, "highest_hop": 1, "migration_barrier_eV": {"r²SCAN": 0.89, "PBEsol": 0.98, "RPBE": 0.78}}, "lowest_route_along_[01-10]": {"hops_in_a_repeat": 7, "repeat_A": {"[2-1-10]": 2.71, "[01-10]": 4.68}, "highest_hop": 1, "migration_barrier_eV": {"r²SCAN": 0.89, "PBEsol": 0.98, "RPBE": 0.78}}}], "result": {"in the perfect crystal": {"carried_in_r²SCAN_by": "Ni in place of Ru, with one Ru vacancy", "activation_energy_eV": {"r²SCAN": 4.82, "PBEsol": 5.11, "RPBE": 4.52}}, "along [2-1-10]": {"carried_in_r²SCAN_by": "Ni as an interstitial, or on a site beside an interstitial Ru atom", "activation_energy_eV": {"r²SCAN": 3.17, "PBEsol": 3.23, "RPBE": 2.93}}, "along [01-10]": {"carried_in_r²SCAN_by": "Ni as an interstitial, or on a site beside an interstitial Ru atom", "activation_energy_eV": {"r²SCAN": 3.17, "PBEsol": 3.23, "RPBE": 2.93}}, "segregation_energy_eV_negative_if_bound": {"r²SCAN": -0.56, "PBEsol": -0.61, "RPBE": -0.51}, "easiest_top_over_the_lowest_state_in_the_perfect_crystal_eV": {"r²SCAN": 2.61, "PBEsol": 2.62, "RPBE": 2.42}, "easiest_direction_less_the_perfect_crystal_eV": {"r²SCAN": -1.64, "PBEsol": -1.88, "RPBE": -1.58}, "agreement": "The methods agree on the sign. In r²SCAN, PBEsol and RPBE the activation energy is lower along the interface. They span 0.30 eV, or 16% of the largest.", "with_the_segregation_energy_counted": {"about": "That difference plus the segregation energy is the change in the activation energy of the flux of Ni, while it's dilute and in equilibrium with the perfect crystal. A strongly bound one soon fills its sites, and then gains less.", "easiest_direction_less_the_perfect_crystal_eV": {"r²SCAN": -2.21, "PBEsol": -2.49, "RPBE": -2.1}, "agreement": "The methods agree on the sign. In r²SCAN, PBEsol and RPBE that flux has a lower activation energy along the interface. They span 0.39 eV, or 16% of the largest."}, "log10_rates": {"about": "The common logarithm of (kT/h) exp(−E/kT), per second, with that activation energy as E. The prefactor is assumed, and entropies and correlation are left out, so it may be off by a few powers of ten.", "at_100_C": {"easiest direction": {"r²SCAN": -29.9, "PBEsol": -30.7, "RPBE": -26.7, "spread": 4.0}, "perfect crystal": {"r²SCAN": -52.2, "PBEsol": -56.1, "RPBE": -48.2, "spread": 7.9}}, "at_400_C": {"easiest direction": {"r²SCAN": -10.6, "PBEsol": -11.0, "RPBE": -8.8, "spread": 2.2}, "perfect crystal": {"r²SCAN": -22.9, "PBEsol": -25.1, "RPBE": -20.7, "spread": 4.4}}}}, "structures": {"of": "Ni as an interstitial, or on a site beside an interstitial Ru atom, at the interface, relaxed in r²SCAN", "cell_A": [[8.1126, 4.6838, 0.0], [-8.1126, 4.6838, 0.0], [0.0, 0.0, 25.0647]], "interface_at_z_A": 12.53, "symbols": "Si Si Si C C C Si Si Si C C C Si Si Si C C C Ru Ru Ru Ru Ru Ru Ru Ru Ru Ru Ru Ru Si Si Si C C C Si Si Si C C C Si Si Si C C C Si Si Si C C C Si Si Si C C C Si Si Si C C C Si Si Si C C C Si Si Si C C C Si Si Si C C C Ru Ru Ru Ru Ru Ru Ru Ru Ru Ru Ru Ru Ru Ru Ru Ru Ru Ru Ru Ru Ru Ru Ru Ru Ru Ru Ru Ru Ru Ru Ru Ru Ru Ru Ru Ru Ru Ru Ru Ru Ru Ru Ru Ru Ru Ru Ru Ru Ru Ru Ru Ru Ru Ru Ru Ru Ru Ru Ru Ru Ru Ru Ru Ru Ru Ru Ru Ru Ru Ru Ru Ru Ni", "lowest_form_A": [[2.74, 1.61, 21.24], [0.05, 0.05, 21.24], [0.04, 3.16, 21.24], [-1.76, 3.17, 21.89], [0.94, 1.61, 21.71], [3.65, 0.05, 21.92], [0.03, 6.3, 21.24], [-2.66, 4.74, 21.24], [-2.66, 7.84, 21.24], [-4.46, 7.85, 21.89], [-1.76, 6.29, 21.71], [0.94, 4.73, 21.92], [5.44, 6.3, 21.24], [2.75, 4.74, 21.24], [2.75, 7.84, 21.24], [0.94, 7.85, 21.89], [3.65, 6.29, 21.71], [6.35, 4.73, 21.92], [-0.41, 3.94, 23.75], [0.94, 1.61, 23.8], [3.64, 1.61, 23.75], [2.3, 3.95, 23.75], [-3.11, 8.63, 23.75], [-1.76, 6.29, 23.8], [0.94, 6.29, 23.75], [-0.4, 8.64, 23.75], [2.3, 8.63, 23.75], [3.65, 6.29, 23.8], [6.34, 6.29, 23.75], [5.0, 8.64, 23.75], [2.78, 1.77, 13.61], [-2.77, 4.75, 13.64], [-0.06, 3.31, 13.68], [-1.85, 3.25, 14.38], [0.82, 1.73, 14.28], [3.56, 0.07, 14.34], [3.58, 0.07, 16.22], [-1.82, 3.21, 16.24], [0.88, 1.64, 16.19], [-0.9, 1.64, 16.85], [1.78, 0.08, 16.83], [1.79, 3.18, 16.85], [1.81, 3.18, 18.73], [-0.88, 1.63, 18.73], [1.81, 0.07, 18.72], [0.01, 0.04, 19.34], [0.01, 3.2, 19.34], [2.74, 1.62, 19.34], [0.06, 6.33, 13.65], [-5.46, 9.39, 13.67], [-2.75, 7.95, 13.68], [-4.51, 7.91, 14.4], [-1.82, 6.35, 14.21], [0.89, 4.77, 14.39], [0.9, 4.76, 16.24], [-4.51, 7.88, 16.26], [-1.8, 6.32, 16.17], [-3.59, 6.31, 16.82], [-0.91, 4.77, 16.84], [-0.9, 7.87, 16.82], [-0.88, 7.86, 18.72], [-3.58, 6.3, 18.72], [-0.89, 4.75, 18.73], [-2.7, 4.73, 19.34], [-2.69, 7.88, 19.34], [0.04, 6.3, 19.34], [5.39, 6.37, 13.68], [-0.58, 9.93, 13.36], [2.78, 7.75, 13.67], [1.02, 7.76, 14.36], [3.62, 6.25, 14.29], [6.17, 4.79, 14.45], [6.3, 4.76, 16.27], [0.91, 7.88, 16.2], [3.61, 6.3, 16.22], [1.82, 6.32, 16.84], [4.5, 4.75, 16.87], [4.49, 7.87, 16.84], [4.51, 7.86, 18.73], [1.83, 6.31, 18.73], [4.52, 4.75, 18.74], [2.71, 4.73, 19.35], [2.71, 7.88, 19.34], [5.44, 6.3, 19.34], [0.96, 0.03, 0.76], [-0.41, 2.39, 0.76], [2.32, 2.39, 0.76], [3.66, 0.04, 0.77], [-0.38, 3.94, 2.88], [0.97, 1.59, 2.9], [3.68, 1.59, 2.88], [2.32, 3.94, 2.88], [-0.37, 2.37, 5.02], [0.98, 0.02, 5.02], [3.69, 0.02, 5.03], [2.34, 2.37, 5.02], [1.0, 1.58, 7.16], [-0.35, 3.92, 7.17], [2.36, 3.92, 7.16], [3.72, 1.58, 7.16], [-0.35, 2.36, 9.26], [1.02, 0.02, 9.26], [3.74, 0.0, 9.26], [2.37, 2.34, 9.26], [-0.3, 3.88, 11.33], [2.39, 3.94, 11.35], [3.71, 1.57, 11.33], [-1.75, 4.71, 0.76], [-3.11, 7.07, 0.76], [-0.39, 7.07, 0.76], [0.96, 4.72, 0.77], [-3.08, 8.62, 2.88], [-1.73, 6.28, 2.9], [0.97, 6.28, 2.88], [-0.38, 8.62, 2.88], [-3.07, 7.05, 5.02], [-1.72, 4.7, 5.02], [0.99, 4.7, 5.03], [-0.36, 7.05, 5.02], [-1.7, 6.26, 7.17], [-3.05, 8.61, 7.17], [-0.35, 8.59, 7.16], [1.0, 6.26, 7.15], [-3.03, 7.04, 9.28], [-1.7, 4.7, 9.29], [1.02, 4.7, 9.27], [-0.34, 7.02, 9.3], [-1.68, 6.24, 11.46], [-3.02, 8.55, 11.35], [-0.26, 8.59, 11.37], [0.99, 6.22, 11.35], [3.66, 4.71, 0.76], [2.3, 7.07, 0.76], [5.02, 7.07, 0.76], [6.37, 4.72, 0.77], [2.32, 8.62, 2.89], [3.68, 6.28, 2.9], [6.38, 6.28, 2.89], [5.03, 8.62, 2.88], [2.34, 7.05, 5.02], [3.69, 4.7, 5.02], [6.4, 4.71, 5.04], [5.05, 7.05, 5.02], [3.71, 6.26, 7.16], [2.35, 8.6, 7.16], [5.07, 8.59, 7.16], [6.41, 6.26, 7.17], [2.37, 7.01, 9.25], [3.73, 4.7, 9.28], [6.44, 4.69, 9.31], [5.06, 7.02, 9.27], [3.72, 6.24, 11.42], [2.43, 8.51, 11.29], [5.08, 8.62, 11.35], [6.43, 6.25, 11.43], [1.05, 1.59, 11.34], [1.42, 0.04, 13.32]], "top_of_the_easiest_route_A": [[2.74, 1.61, 21.24], [0.05, 0.05, 21.24], [0.04, 3.16, 21.24], [-1.76, 3.17, 21.89], [0.94, 1.61, 21.71], [3.65, 0.05, 21.92], [0.03, 6.3, 21.24], [-2.66, 4.74, 21.24], [-2.66, 7.84, 21.24], [-4.46, 7.85, 21.89], [-1.76, 6.29, 21.71], [0.94, 4.73, 21.92], [5.44, 6.3, 21.24], [2.75, 4.74, 21.24], [2.75, 7.84, 21.24], [0.94, 7.85, 21.89], [3.65, 6.29, 21.71], [6.35, 4.73, 21.92], [-0.41, 3.94, 23.75], [0.94, 1.61, 23.8], [3.64, 1.61, 23.75], [2.3, 3.95, 23.75], [-3.11, 8.63, 23.75], [-1.76, 6.29, 23.8], [0.94, 6.29, 23.75], [-0.4, 8.64, 23.75], [2.3, 8.63, 23.75], [3.65, 6.29, 23.8], [6.34, 6.29, 23.75], [5.0, 8.64, 23.75], [2.55, 2.46, 13.35], [-2.66, 4.66, 13.7], [-0.01, 3.28, 13.66], [-1.73, 3.17, 14.39], [0.95, 1.7, 14.23], [3.78, -0.19, 14.47], [3.65, 0.06, 16.27], [-1.75, 3.18, 16.25], [0.97, 1.64, 16.18], [-0.82, 1.62, 16.84], [1.84, 0.07, 16.84], [1.85, 3.19, 16.84], [1.84, 3.18, 18.73], [-0.84, 1.62, 18.73], [1.84, 0.06, 18.73], [0.04, 0.04, 19.34], [0.04, 3.2, 19.34], [2.77, 1.62, 19.34], [0.06, 6.32, 13.66], [-5.4, 9.51, 13.69], [-2.68, 7.96, 13.67], [-4.42, 8.04, 14.44], [-1.8, 6.31, 14.22], [0.93, 4.79, 14.4], [0.94, 4.76, 16.25], [-4.46, 7.89, 16.26], [-1.77, 6.31, 16.18], [-3.55, 6.32, 16.84], [-0.87, 4.76, 16.84], [-0.86, 7.85, 16.84], [-0.86, 7.85, 18.73], [-3.55, 6.3, 18.73], [-0.86, 4.75, 18.73], [-2.67, 4.73, 19.34], [-2.66, 7.88, 19.34], [0.06, 6.3, 19.34], [5.54, 6.3, 13.66], [0.05, 9.4, 13.64], [2.7, 7.75, 13.76], [0.92, 7.85, 14.39], [3.7, 6.28, 14.28], [6.4, 4.76, 14.38], [6.38, 4.75, 16.24], [0.94, 7.86, 16.25], [3.67, 6.3, 16.23], [1.87, 6.31, 16.85], [4.57, 4.76, 16.87], [4.56, 7.85, 16.87], [4.55, 7.85, 18.74], [1.86, 6.3, 18.73], [4.56, 4.75, 18.74], [2.74, 4.72, 19.34], [2.74, 7.88, 19.34], [5.48, 6.3, 19.35], [0.94, 0.03, 0.76], [-0.42, 2.39, 0.76], [2.3, 2.39, 0.76], [3.64, 0.04, 0.77], [-0.42, 3.94, 2.88], [0.94, 1.6, 2.9], [3.64, 1.6, 2.88], [2.29, 3.94, 2.88], [-0.42, 2.37, 5.02], [0.93, 0.02, 5.02], [3.64, 0.03, 5.03], [2.29, 2.37, 5.02], [0.93, 1.58, 7.15], [-0.44, 3.93, 7.16], [2.28, 3.92, 7.16], [3.64, 1.59, 7.15], [-0.43, 2.37, 9.25], [0.91, 0.02, 9.26], [3.62, 0.0, 9.24], [2.27, 2.37, 9.25], [-0.42, 3.87, 11.34], [2.28, 3.95, 11.42], [3.66, 1.66, 11.24], [-1.76, 4.72, 0.76], [-3.13, 7.07, 0.76], [-0.4, 7.08, 0.76], [0.94, 4.73, 0.76], [-3.12, 8.62, 2.88], [-1.77, 6.28, 2.89], [0.94, 6.28, 2.88], [-0.42, 8.62, 2.88], [-3.13, 7.06, 5.02], [-1.78, 4.71, 5.01], [0.93, 4.71, 5.03], [-0.42, 7.06, 5.01], [-1.77, 6.26, 7.15], [-3.13, 8.62, 7.15], [-0.43, 8.6, 7.15], [0.93, 6.26, 7.15], [-3.1, 7.06, 9.24], [-1.8, 4.71, 9.29], [0.92, 4.69, 9.26], [-0.43, 7.03, 9.27], [-1.78, 6.27, 11.42], [-3.09, 8.57, 11.33], [-0.41, 8.64, 11.34], [0.89, 6.26, 11.34], [3.65, 4.71, 0.76], [2.28, 7.07, 0.76], [5.0, 7.08, 0.76], [6.35, 4.73, 0.76], [2.29, 8.62, 2.88], [3.64, 6.28, 2.89], [6.34, 6.28, 2.88], [4.99, 8.62, 2.88], [2.28, 7.05, 5.01], [3.63, 4.71, 5.01], [6.34, 4.71, 5.03], [4.99, 7.06, 5.01], [3.64, 6.26, 7.15], [2.27, 8.61, 7.15], [4.99, 8.6, 7.16], [6.34, 6.27, 7.16], [2.29, 7.0, 9.22], [3.62, 4.71, 9.28], [6.34, 4.7, 9.26], [4.97, 7.05, 9.28], [3.62, 6.26, 11.42], [2.22, 8.46, 11.26], [4.97, 8.66, 11.37], [6.29, 6.27, 11.34], [0.91, 1.54, 11.39], [2.81, 0.44, 13.05]]}, "run_times": ["search for forms and paths on the learned potential PET-OMAD, 13 runs (155 to 157 atoms): 1 to 960 s each on 8 vCPUs (AMD EPYC 9755).", "search for forms and paths on the learned potential PET-OMAD, 2 runs (155 to 157 atoms): 711 to 2,044 s each on 16 vCPUs (AMD EPYC 9755, Intel Xeon 6975P-C).", "force constants on the learned potential PET-OMAD, from which DFT's optimiser starts, 14 runs (155 to 157 atoms): 27 to 72 s each on 8 vCPUs (AMD EPYC 9755).", "r²SCAN relaxations of forms, paths and saddles in the DFT code, 19 runs (155 to 157 atoms): 21 to 144 s each on one H100.", "r²SCAN single point, with a search for lower electronic states, in the DFT code, 23 runs (95 to 157 atoms): 26 to 77 s each on one H100.", "PBEsol stresses of the perfect crystal, for its lattice, in the DFT code (2 atoms): 13 s on 16 vCPUs (AMD EPYC).", "PBEsol single point, with a search for lower electronic states, in the DFT code, 13 runs (95 to 157 atoms): 18 to 32 s each on one H100.", "RPBE stresses of the perfect crystal, for its lattice, in the DFT code (2 atoms): 13 s on 16 vCPUs (AMD EPYC).", "RPBE single point, with a search for lower electronic states, in the DFT code, 13 runs (95 to 157 atoms): 18 to 48 s each on one H100.", "PBEsol single point, with a search for lower electronic states, in the DFT code (156 atoms): 254 s on 16 vCPUs (AMD EPYC).", "RPBE single point, with a search for lower electronic states, in the DFT code (156 atoms): 266 s on 16 vCPUs (AMD EPYC).", "search for forms and paths on the learned potential PET-MAD, 7 runs (95 to 97 atoms): 2 to 3,339 s each on 8 vCPUs (AMD EPYC, Intel Xeon).", "r²SCAN relaxations of forms, paths and saddles in the DFT code, 12 runs (95 to 96 atoms): 422 to 2,016 s each on 8 vCPUs (AMD EPYC, AMD EPYC 9755, Intel Xeon, Intel Xeon 6975P-C).", "r²SCAN single point, with a search for lower electronic states, in the DFT code (96 atoms): 1,131 s on 8 vCPUs (AMD EPYC 9755).", "PBEsol single point, with a search for lower electronic states, in the DFT code (96 atoms): 264 s on 8 vCPUs (AMD EPYC).", "RPBE single point, with a search for lower electronic states, in the DFT code (96 atoms): 291 s on 8 vCPUs (AMD EPYC)."]}